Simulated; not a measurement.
{"formula": "BeCN2", "space_group": "I-42d", "property": "point defect", "of": {"defect": "Fe on Be's site"}, "method": {"name": "HSE06 supercell at one k-point, with the atoms held where r²SCAN left them after a search in PBEsol, and corrected for its size", "program": "VASP 6.6.1, with our DFT code for the band gap and the permittivities, and pydefect 0.10.1 for the correction", "known_error": "Twelve levels of V to Ni in five semiconductors, none an oxide or halide, lay 0.2 eV too near the valence band on average and up to 0.75."}, "notes": ["Charges from +4 to −4 were calculated, in a supercell of 128 atoms whose images lie 10.9 Å apart. There, at one mean-value k-point, away from Γ, VASP relaxed 51 defect structures with PBEsol, and then, with r²SCAN, the best at each charge that the defect held. A relaxation stops, often at its first step in the second functional, once it is predicted to gain under 4 meV more in the first or 8 meV in the second, and that gain is counted. One that runs out of steps may have up to 50 meV left. The size correction (after Kumagai and Oba) uses a static permittivity of 5.3 to 9.0 by axis.", "Where Fe has a partly filled d or f shell, its levels are less sure, since its structures and spins come from semilocal functionals, and a hybrid too can misplace such a shell.", "An electron that might trap itself beside it wasn't sought. Only the nearest neighbours are listed, so longer bonds may be left out.", "The remaining notes are on the crystal's structure and ground state.", "The gap in r²SCAN is typically 20 to 30% too narrow, by our tests."], "caution": "Some of these results are doubtful; see the notes after them.", "values": {"host_band_gap_eV": 5.8, "stable_charges": [1, 0, -1, -2, -3], "transition_levels": [{"charges": "+1/0", "above_valence_band_eV": 1.26, "below_conduction_band_eV": 4.54}, {"charges": "0/-1", "above_valence_band_eV": 4.41, "below_conduction_band_eV": 1.4}, {"charges": "-1/-2", "above_valence_band_eV": 5.22, "below_conduction_band_eV": 0.58}, {"charges": "-2/-3", "above_valence_band_eV": 5.36, "below_conduction_band_eV": 0.44}]}, "structure": {"cell": {"a": 7.723, "c": 5.052}, "sites": [["Be", "8d", 0.0525, 0.25, 0.125], ["C", "8d", 0.5625, 0.25, 0.125], ["N", "16e", 0.0708, 0.6977, 0.3977]], "relaxed_in": "r²SCAN", "starting_structure": "a guess, made by putting other elements into another crystal's structure, and relaxing or resizing it with learned potentials"}, "ground_state": {"method": "r²SCAN", "program": "our DFT code", "energy_above_hull_meV_per_atom": 61, "magnetic_order": "none"}, "notes_on_the_results": {"notes": ["VASP then ran HSE06 on six of the defect's structures and on the perfect cell, with the atoms held. Those are the states that were stable in r²SCAN or might become so, with any other spin that lay lowest in PBEsol but that neither of the two could hold, and the hybrid hasn't tested any other charge. The valence-band top is the perfect cell's highest level, moved by r²SCAN's step from its k-point to the true top, and the gap of 5.8 eV is HSE06's by our DFT code.", "As the Fermi level rises through the gap, the defect's charge goes from +1 to 0, then −1, then −2, then −3. (+1/0) lies 1.26 eV above the valence-band top and 4.54 eV below the conduction-band bottom. (0/−1) lies 4.41 eV above the valence-band top and 1.40 eV below the conduction-band bottom. (−1/−2) lies 5.22 eV above the valence-band top and 0.58 eV below the conduction-band bottom. (−2/−3) lies 5.36 eV above the valence-band top and 0.44 eV below the conduction-band bottom.", "Counting from the valence-band top, the study from r²SCAN's energies, in the same gap, has (+1/0) at 1.72 eV; (0/−1) at 4.01 eV; (−1/−2) at 4.83 eV; (−2/−3) at 4.93 eV.", "At a charge of 0, with four unpaired electrons and 95% of the atoms' spin on one Fe, it has 4 N at 2.00 to 2.05 Å, where Be had 4 N at 1.72 to 1.78 Å. At a charge of −1, with three unpaired electrons and 92% of the atoms' spin on one Fe, it has 4 N at 1.94 to 2.16 Å and 1 C at 1.98 Å, where Be had 4 N at 1.72 to 1.78 Å, and lies 0.3 Å off the site. At a charge of +1, with five unpaired electrons and 87% of the atoms' spin on one Fe, it has 4 N at 1.93 to 1.98 Å, where Be had 4 N at 1.72 to 1.78 Å. At a charge of −2, with two unpaired electrons and 85% of the atoms' spin on one Fe, it has 2 C at 1.92 to 2.13 Å and 4 N at 2.00 to 2.09 Å, where Be had 4 N at 1.72 to 1.78 Å (of which 1 N is now 3.35 Å away), and lies 1.3 Å off the site. At a charge of −3, with one unpaired electron and 80% of the atoms' spin on one Fe, it has 3 C at 1.88 to 2.07 Å and 4 N at 1.98 to 2.19 Å, where Be had 4 N at 1.72 to 1.78 Å (of which 1 N is now 3.26 Å away), and lies 1.3 Å off the site, and one Be atom has moved 1.0 Å towards the defect's site.", "At a charge of −3, HSE06 leaves a force of 0.7 eV/Å, net of any in the perfect cell, on an atom, so that state might gain up to some tenths of an eV by relaxing.", "The charge −2 is stable by only 0.07 eV, which is within this method's error, so it may not be stable at all. In the study in r²SCAN, the last electron at a charge of −2 and −3 is bound hardly more deeply, if at all, than one that traps itself in the perfect crystal, which gains 1.07 eV with its self-interaction avoided. So it may belong or pass to the host, and those charges may not be stable. HSE06 often makes so wide a gap too narrow, by a few tenths of an eV or, in the widest, by over 2 eV, so levels may lie further from one edge or both than is given, and one just inside the true gap may be missed.", "The remaining notes are on the crystal's structure and ground state.", "The crystal lies 61 meV per atom above another structure of this formula, one from our own calculations in space group Cmc2_1."]}, "run_times": {"this_property": ["Our DFT code, r²SCAN single point (16 atoms, 81 k-points): 6 s on 4 vCPUs (AMD EPYC).", "Our DFT code, HSE06 single point with band energies (16 atoms, 45 k-points, bands at 3 k-points): 34 s on 16 vCPUs (AMD EPYC).", "Our DFT code, r²SCAN single point with band energies (16 atoms, 6×6×6 k-mesh, bands at 4 k-points): 9 s on 4 vCPUs (AMD EPYC).", "Our DFT code, r²SCAN DFPT Γ-point phonons, permittivity and Born charges with their ground state (16 atoms, 81 k-points, further k-points of its own for the field's response): 21 s on 16 vCPUs (AMD EPYC).", "pydefect, finite-size charge corrections, 58 runs: 2 to 4 s each on 4 vCPUs (AMD EPYC), summing to 2.6 min.", "Its runs, timed or not, include those on the perfect crystal, and the semilocal search for the defect's structures."]}}